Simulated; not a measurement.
{"formula": "YFe2C2", "space_group": "Fddd", "property": "magnetic ground state among collinear orders", "method": {"name": "r²SCAN", "program": "dft", "known_error": "On metals of V to Ni other than oxides and halides in our tests, it told rightly whether a magnet has a net moment or is an antiferromagnet in 82 of 96, made strong magnets' net moments 14% too large on average, and gave moments to 13 of 22 that have no magnetic order. Its competing phases and elements may have used any of our builds. Put on one zero, their energies agreed within 0.13 meV per atom in nine of ten, but about one magnetic run in fifty ended in another state."}, "notes": ["r²SCAN puts the magnetic metals Cr, Fe and Co too low in energy beside many of their compounds, so one that has been made can seem unstable, most of all where that element is among its competing phases."], "values": {"magnetic_order": "none", "kind_of_order_is_decided_in_this_method": true, "net_moment_μB_per_formula_unit": 0.0}, "structure": {"origin_choice": 2, "cell": {"a": 5.907, "b": 8.37, "c": 8.938}, "sites": [["Y", "8a", 0.125, 0.125, 0.125], ["Fe", "16g", 0.125, 0.125, 0.4911], ["C", "16f", 0.125, 0.4381, 0.125]], "relaxed_in": "r²SCAN", "starting_structure": "a calculated one from the Alexandria database"}, "ground_state": {"method": "r²SCAN", "program": "dft", "energy_above_hull_meV_per_atom": 121}, "notes_on_the_results": {"notes": ["No lower state came from starting with parallel or opposed spins."]}}